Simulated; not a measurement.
{"material": "amorphous SiO₂/largely crystalline HfO₂ with an oxide layer of 50% Mg and 50% Th", "family": "dipole layers between amorphous silica and largely crystalline hafnia", "design": {"dopant": "Th", "codopant": "Mg", "share": 50}, "added_cations_1e14_per_cm2": {"Mg": 3.63, "Th": 3.63}, "method": "Learned potentials made this structure. NEP89 quenched the two films, and PET-MAD relaxed them, and then, with every mass set to 25 u, melted the middle of the stack at 5000 K, held it at 3200 K for 4.5 ps, cooled it to 1400 K in 9 ps and then to 100 K, and relaxed it. r²SCAN at 500 eV (PAW, Γ point, dipole correction) then relaxed it for up to 12 steps, towards 0.12 eV/Å. Atoms tagged 0 stayed where the potentials put them, and those tagged 2 moved as one body. The undoped stacks' and crystalline oxides' values were calculated beforehand in the DFT code, with the same PAW files. A threshold shift is the vacuum step of a blank, which is the same stack with a layer of HfO₂, less this stack's.", "check_against_measurements": "This method missed its check: for six elements, differences between mean shifts were 0.32 V off, where 0.25 was allowed and predicting no change gives 0.44. That supports a large change's direction, and not its size. The other quantities are unchecked. No measured shift was compared for Th.", "limits": "There is no silicon channel, gate metal or fixed charge, and the layer was put at the interface by hand. The potentials have no explicit long-range electrostatics. PET-MAD's energies favour large dipoles more than r²SCAN's do, so it probably exaggerates differences between layers. The slab's free faces can set its gap. The melt's height is fixed by an assumed volume for each oxide, which the added thickness mostly repeats.", "note": "This is one small glass. Its step scatters from glass to glass by 0.6 to 1.2 V, depending on the layer, so only the mean of many is a prediction. A state's shares are as the DFT code divides it among the atoms, and another division would give other shares.", "zero_of_the_shifts": "The blank only adds HfO₂ to HfO₂, which should shift nothing, yet its vacuum step lies 0.26 ± 0.05 V from that of the stack with no layer, for an unknown cause. So the zero of these shifts is unsure by about that much, and those from the blank were mostly more negative than the measured ones.", "threshold_shift_of_all_cells_V": {"mean": -0.279, "standard_error": 0.066, "cells": 128, "mean_from_the_stack_with_no_layer": -0.014}, "r2SCAN": {"vacuum_step_hafnia_less_silica_eV": -1.505, "slab_gap_eV": 4.307, "highest_filled_state_shares": {"O": 0.95, "Si": 0.03, "Hf": 0.0, "Th": 0.0, "Mg": 0.02}, "lowest_empty_state_shares": {"O": 0.39, "Si": 0.0, "Hf": 0.6, "Th": 0.0, "Mg": 0.0}, "threshold_shift_V": 0.087, "largest_force_left_eV_per_angstrom": 0.098, "dopants": {"Mg": {"effective_coordination_number": 4.49, "oxygen_bond_angstrom": 2.065, "share_of_its_oxygens_on_Si": 0.65, "share_of_its_oxygens_on_Hf": 0.55}, "Th": {"effective_coordination_number": 6.02, "oxygen_bond_angstrom": 2.336, "share_of_its_oxygens_on_Si": 0.5, "share_of_its_oxygens_on_Hf": 0.55}}, "Si_O_Si_bridges": 38, "oxygens_on_one_Si": 20, "O_O_bonds": 0}, "structure_from_the_learned_potentials": {"cell_angstrom": [10.5, 10.5, 29.0], "elements": "O O O O O O Si O O O O O Si Si O O Si O O Si O O Si Si O O O Si O Si Si O O O O O Si O O O Si O O Si Si Si O Si Si Si Si Si O O Si Si O O O O O Si O O Si O O O O O O O Hf O Hf Hf O Hf Hf Hf O Hf O O O O O O O Hf Hf O Hf Hf O O O O Hf O O O Hf O O O O Hf O O O O O Hf O O O Hf Hf Hf O Hf O O O Hf Hf O O O O O O O O O O Hf Hf O O O Hf O Th O O O O O Th O Th O O Mg Mg Mg Th Mg O O O O", "tags": "11011101000011110100001111110101011001101010001011111001111110011000000121112121222212212121211121221121211211122111211112222122112212222121112211111111111111111111", "positions_angstrom": [[0.048, 4.849, 10.881], [2.09, 0.689, 13.233], [5.738, 10.232, 6.376], [5.36, 3.187, 13.337], [2.312, 4.646, 15.854], [4.53, 1.611, 10.569], [6.43, 6.566, 7.605], [9.792, 7.161, 11.788], [1.25, 0.537, 7.49], [0.655, 1.933, 5.369], [3.642, 8.702, 6.815], [6.142, 5.999, 9.126], [2.062, 1.311, 14.777], [4.906, 6.482, 10.108], [10.059, 1.283, 9.147], [3.235, 8.795, 12.82], [0.728, 7.141, 8.006], [2.188, 1.92, 9.558], [9.621, 7.134, 5.459], [8.644, 1.46, 8.344], [10.139, 5.967, 7.763], [3.02, 0.403, 5.697], [3.069, 5.37, 12.086], [10.297, 7.594, 16.428], [5.633, 9.594, 11.875], [6.084, 2.77, 15.919], [9.293, 2.318, 11.525], [9.598, 8.597, 12.553], [0.461, 9.756, 5.264], [4.844, 8.397, 12.626], [0.999, 1.764, 8.526], [4.14, 5.16, 10.778], [2.16, 6.698, 7.353], [0.808, 7.244, 9.611], [7.051, 1.107, 11.26], [4.944, 6.432, 6.89], [1.363, 0.512, 5.873], [7.815, 2.523, 9.257], [5.379, 0.005, 16.175], [7.773, 0.113, 8.118], [3.448, 0.841, 9.755], [8.379, 9.39, 5.947], [7.038, 3.704, 11.538], [7.14, 9.61, 7.004], [4.124, 10.233, 6.754], [3.674, 7.267, 7.526], [1.831, 0.328, 16.022], [10.28, 2.947, 6.354], [7.026, 10.341, 12.2], [6.833, 3.879, 13.208], [2.122, 9.857, 12.229], [7.702, 2.533, 15.622], [1.891, 6.415, 11.749], [0.056, 8.493, 7.41], [9.87, 8.713, 5.958], [7.83, 2.448, 10.873], [6.799, 0.204, 13.769], [0.579, 9.315, 12.371], [3.678, 5.883, 13.472], [8.406, 9.513, 11.922], [9.0, 8.156, 14.001], [9.252, 5.818, 6.407], [8.962, 2.128, 6.892], [5.138, 7.258, 11.495], [0.464, 6.39, 10.944], [9.746, 4.379, 5.763], [3.961, 7.389, 9.121], [6.796, 8.162, 7.668], [7.65, 5.815, 6.812], [4.055, 0.388, 8.248], [0.745, 3.134, 7.67], [2.641, 10.211, 10.719], [5.356, 6.687, 22.206], [3.666, 4.468, 18.105], [5.388, 0.404, 18.225], [8.784, 5.618, 18.229], [5.355, 2.803, 23.679], [7.126, 8.32, 19.535], [3.606, 4.099, 23.309], [0.244, 4.093, 15.878], [1.856, 2.804, 23.682], [7.107, 9.35, 23.307], [0.106, 0.32, 21.921], [7.106, 2.849, 21.725], [8.813, 9.419, 19.769], [5.358, 8.055, 23.677], [5.356, 10.495, 23.731], [7.013, 1.691, 18.249], [3.604, 2.848, 21.724], [4.085, 3.594, 16.278], [3.606, 9.35, 23.307], [8.924, 4.222, 19.712], [7.104, 4.099, 23.309], [0.22, 3.194, 19.582], [5.345, 6.942, 20.011], [1.229, 7.532, 15.681], [3.606, 0.321, 21.917], [4.962, 5.443, 16.202], [8.854, 6.685, 22.207], [0.109, 8.1, 21.72], [3.758, 1.991, 17.796], [7.062, 9.625, 17.869], [0.106, 9.347, 23.308], [1.959, 1.678, 19.964], [3.607, 5.572, 21.92], [8.855, 3.423, 16.352], [5.236, 1.686, 20.05], [1.855, 6.685, 22.205], [3.441, 9.883, 18.435], [0.099, 7.168, 18.018], [8.856, 6.873, 19.973], [8.856, 8.054, 23.678], [8.855, 10.496, 23.736], [7.116, 3.104, 19.629], [7.096, 6.995, 17.986], [0.218, 4.662, 17.917], [0.107, 2.847, 21.727], [0.002, 8.285, 19.683], [1.994, 0.713, 18.007], [3.633, 3.109, 19.664], [8.973, 1.746, 20.043], [5.357, 1.436, 22.206], [3.607, 8.098, 21.722], [1.856, 5.245, 23.732], [5.355, 5.245, 23.734], [5.401, 5.676, 18.327], [1.856, 1.435, 22.209], [8.857, 2.805, 23.682], [1.884, 7.276, 20.017], [5.382, 4.256, 19.882], [8.852, 5.245, 23.735], [7.104, 5.571, 21.919], [9.388, 6.216, 16.104], [7.109, 8.1, 21.721], [1.855, 8.054, 23.676], [7.108, 0.323, 21.919], [1.857, 10.495, 23.734], [3.736, 8.259, 19.58], [0.105, 4.099, 23.311], [0.378, 2.038, 17.87], [3.677, 7.077, 17.925], [9.376, 8.931, 16.548], [8.858, 1.437, 22.21], [0.104, 5.572, 21.921], [9.038, 0.493, 18.058], [0.855, 2.437, 14.745], [8.135, 0.962, 15.902], [7.173, 5.356, 13.645], [7.857, 2.836, 14.007], [2.646, 3.807, 12.183], [7.154, 9.291, 15.521], [5.316, 8.121, 14.166], [0.428, 3.288, 12.431], [5.454, 9.454, 19.751], [7.069, 4.511, 18.069], [8.847, 6.132, 14.086], [5.345, 1.445, 14.545], [4.573, 3.177, 11.546], [3.4, 6.879, 15.379], [1.917, 5.73, 18.547], [1.888, 4.267, 19.928], [3.484, 2.082, 14.969], [0.667, 9.878, 18.703], [10.333, 4.777, 14.03]]}, "structure_after_r2SCAN": {"cell_angstrom": [10.5, 10.5, 29.0], "elements": "O O O O O O Si O O O O O Si Si O O Si O O Si O O Si Si O O O Si O Si Si O O O O O Si O O O Si O O Si Si Si O Si Si Si Si Si O O Si Si O O O O O Si O O Si O O O O O O O Hf O Hf Hf O Hf Hf Hf O Hf O O O O O O O Hf Hf O Hf Hf O O O O Hf O O O Hf O O O O Hf O O O O O Hf O O O Hf Hf Hf O Hf O O O Hf Hf O O O O O O O O O O Hf Hf O O O Hf O Th O O O O O Th O Th O O Mg Mg Mg Th Mg O O O O", "tags": "11011101000011110100001111110101011001101010001011111001111110011000000121112121222212212121211121221121211211122111211112222122112212222121112211111111111111111111", "positions_angstrom": [[0.416, 4.911, 10.917], [2.559, 0.835, 13.167], [5.738, 10.232, 6.376], [5.852, 3.495, 13.44], [3.045, 4.86, 15.752], [4.629, 1.876, 10.468], [6.43, 6.566, 7.605], [10.171, 7.246, 11.886], [1.25, 0.537, 7.49], [0.655, 1.933, 5.369], [3.642, 8.702, 6.815], [6.142, 5.999, 9.126], [2.694, 1.483, 14.687], [4.979, 6.558, 10.09], [10.062, 1.231, 9.116], [3.704, 8.966, 12.829], [0.728, 7.141, 8.006], [2.187, 1.913, 9.576], [9.621, 7.134, 5.459], [8.644, 1.46, 8.344], [10.139, 5.967, 7.763], [3.02, 0.403, 5.697], [3.342, 5.477, 12.141], [11.092, 7.851, 16.25], [6.118, 9.689, 11.757], [6.829, 2.912, 15.82], [9.589, 2.52, 11.326], [10.024, 8.77, 12.481], [0.461, 9.756, 5.264], [5.285, 8.546, 12.519], [0.999, 1.764, 8.526], [4.347, 5.23, 10.818], [2.16, 6.698, 7.353], [0.903, 7.294, 9.597], [7.329, 1.302, 11.27], [4.944, 6.432, 6.89], [1.363, 0.512, 5.873], [7.89, 2.622, 9.192], [6.086, 0.165, 16.101], [7.773, 0.113, 8.118], [3.581, 0.983, 9.726], [8.379, 9.39, 5.947], [7.32, 3.892, 11.478], [7.14, 9.61, 7.004], [4.124, 10.233, 6.754], [3.674, 7.267, 7.526], [2.531, 0.485, 15.928], [10.28, 2.947, 6.354], [7.479, 10.474, 12.111], [7.34, 4.121, 13.153], [2.553, 9.971, 12.232], [8.428, 2.691, 15.454], [2.228, 6.564, 11.717], [0.056, 8.493, 7.41], [9.87, 8.713, 5.958], [8.09, 2.634, 10.795], [7.329, 0.297, 13.686], [1.012, 9.44, 12.354], [4.103, 6.06, 13.406], [8.88, 9.689, 11.772], [9.447, 8.4, 13.948], [9.252, 5.818, 6.407], [8.962, 2.128, 6.892], [5.386, 7.411, 11.373], [0.784, 6.455, 10.967], [9.746, 4.379, 5.763], [3.961, 7.389, 9.121], [6.796, 8.162, 7.668], [7.65, 5.815, 6.812], [4.055, 0.388, 8.248], [0.745, 3.134, 7.67], [2.981, 10.281, 10.707], [6.282, 6.98, 22.0], [4.524, 4.759, 17.904], [6.263, 0.691, 18.107], [9.651, 5.928, 18.083], [6.281, 3.096, 23.473], [8.022, 8.614, 19.335], [4.531, 4.392, 23.103], [0.999, 4.301, 15.748], [2.782, 3.097, 23.476], [8.033, 9.643, 23.101], [1.032, 0.614, 21.715], [8.031, 3.143, 21.519], [9.717, 9.709, 19.53], [6.284, 8.348, 23.471], [6.281, 10.789, 23.525], [7.921, 1.972, 18.061], [4.53, 3.142, 21.518], [4.853, 3.845, 16.035], [4.532, 9.643, 23.101], [9.788, 4.529, 19.57], [8.029, 4.392, 23.103], [1.08, 3.477, 19.402], [6.256, 7.209, 19.796], [1.954, 7.82, 15.403], [4.532, 0.615, 21.712], [5.775, 5.661, 15.98], [9.78, 6.979, 22.001], [1.035, 8.393, 21.515], [4.612, 2.275, 17.62], [7.925, 9.943, 17.719], [1.032, 9.64, 23.102], [2.858, 1.964, 19.789], [4.533, 5.865, 21.714], [9.63, 3.527, 16.163], [6.141, 1.981, 19.859], [2.781, 6.979, 21.999], [4.318, 10.189, 18.356], [1.002, 7.443, 17.818], [9.749, 7.177, 19.778], [9.782, 8.348, 23.472], [9.781, 10.789, 23.53], [8.012, 3.396, 19.424], [7.954, 7.313, 17.746], [1.016, 4.93, 17.767], [1.033, 3.14, 21.521], [0.906, 8.579, 19.476], [2.888, 0.997, 17.864], [4.513, 3.408, 19.461], [9.902, 2.034, 19.819], [6.283, 1.729, 22.001], [4.533, 8.392, 21.516], [2.781, 5.538, 23.526], [6.281, 5.539, 23.528], [6.28, 5.931, 18.084], [2.782, 1.729, 22.003], [9.783, 3.098, 23.476], [2.794, 7.541, 19.812], [6.272, 4.536, 19.65], [9.778, 5.538, 23.529], [8.03, 5.865, 21.714], [10.186, 6.464, 15.958], [8.035, 8.393, 21.516], [2.781, 8.347, 23.47], [8.034, 0.617, 21.713], [2.783, 10.788, 23.529], [4.647, 8.518, 19.39], [1.031, 4.393, 23.105], [1.274, 2.335, 17.684], [4.59, 7.387, 17.699], [10.172, 9.177, 16.406], [9.784, 1.73, 22.004], [1.029, 5.865, 21.715], [9.931, 0.786, 17.805], [1.495, 2.597, 14.692], [8.864, 1.11, 15.67], [7.809, 5.574, 13.536], [8.454, 3.048, 13.831], [2.958, 3.919, 12.318], [7.851, 9.418, 15.451], [5.848, 8.264, 14.024], [0.765, 3.275, 12.389], [6.353, 9.732, 19.608], [7.974, 4.805, 17.866], [9.52, 6.311, 13.933], [5.991, 1.536, 14.552], [4.952, 3.322, 11.621], [4.128, 7.144, 15.275], [2.777, 5.968, 18.358], [2.767, 4.547, 19.741], [4.13, 2.219, 14.853], [1.549, 10.177, 18.538], [10.954, 4.909, 13.914]]}, "run_times": ["melt and quench of 2 cells with the learned potential PET-MAD, 64 runs (164 atoms): 2,047 to 6,307 s each on 4 vCPUs (AMD EPYC, Intel Xeon).", "r²SCAN relaxation, 128 runs (164 atoms): 174 to 1,179 s each on 16 vCPUs (AMD EPYC, Intel Xeon).", "HSE06 single point, 4 runs (164 atoms): 700 to 747 s each on 16 vCPUs (AMD EPYC)."]}